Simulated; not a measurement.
{"formula": "MgZn2In", "space_group": "P4/mmm", "property": "plasma frequency and Fermi velocity", "method": {"name": "r²SCAN", "program": "The DFT code and BoltzTraP2 26.3.1", "known_error": "In our tests on 28 metals, its plasma frequencies missed the measured ones by 13% in the median and were mostly too high, most of all in the magnets Fe and FeSn, at 1.7 and 2.6 times the measured."}, "notes": ["BoltzTraP2 interpolated the bands from 1662 irreducible k-points. The sums over the Fermi surface are at 300 K, without spin–orbit coupling. The plasma frequency is Drude's, unscreened. All electrons are taken to have one mean free path λ, which isn't calculated. Correlations that make electrons heavier are left out."], "structure": {"cell": {"a": 4.229, "c": 4.104}, "sites": [["Mg", "1a", 0, 0, 0], ["Zn", "2e", 0, 0.5, 0.5], ["In", "1c", 0.5, 0.5, 0]], "relaxed_in": "r²SCAN", "starting_structure": "a calculated one from the Alexandria database"}, "values": {"plasma_frequency_eV": 9.71, "rms_fermi_velocity_1e5_m_per_s": 14.8, "resistivity_times_mean_free_path_1e-16_ohm_m2": 7.9, "lowest_plasma_frequency_eV": 9.48, "highest_plasma_frequency_eV": 10.15, "resistivity_times_mean_free_path_along_best_axis_1e-16_ohm_m2": 7.29, "resistivity_times_mean_free_path_along_worst_axis_1e-16_ohm_m2": 8.25}, "ground_state": {"method": "r²SCAN", "program": "dft", "energy_above_hull_meV_per_atom": 115, "magnetic_order": "none"}, "notes_on_the_results": {"notes": ["The plasma frequency is 9.48 eV in the ab plane and 10.15 along c, with a root mean square of 9.71. On their own k-mesh, these sums have 0.30 states per eV and atom at the Fermi level.", "The resistivity times λ is 8.25 × 10⁻¹⁶ Ω m² in the ab plane and 7.29 along c, with a harmonic mean of 7.90.", "The remaining notes are on the crystal's structure and ground state.", "The crystal's relaxation began in space group Pmmm with 4 atoms in the primitive cell, and ended within 0.03 Å of the higher symmetry of space group P4/mmm."]}, "run_times": {"this_property": ["r²SCAN single point with band energies, 6 runs (4 atoms, 588 k-points): from 8 s (bands at 105 k-points) to 19 s (bands at 320 k-points) on 4 vCPUs (Intel Xeon), summing to 89 s.", "r²SCAN single point with band energies (4 atoms, 588 k-points, bands at 1,662 k-points): 13 s on 16 vCPUs (Intel Xeon).", "BoltzTraP2, band interpolation and Boltzmann transport, 4 runs (4 atoms, 6 bands): from 10 s (624 irreducible k-points) to 28 s (1,662 irreducible k-points) on 4 vCPUs (AMD EPYC), summing to 68 s.", "Together these used 14 vCPU-minutes."]}}